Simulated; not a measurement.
{"formula": "Ba3Bi2FeO9", "space_group": "P-3m1", "property": "Bader charges", "method": {"name": "r²SCAN+U (U = 2.5 eV on Fe), with Bader's analysis of the density", "program": "our DFT code", "known_error": "In our tests on over 100 crystals, our DFT code's and VASP's mean charges of an element differed by 0.01 e in the median, and by about 0.3 e at most, in perchlorates, where our DFT code's match a calculation with all the electrons."}, "notes": ["A Bader charge is not an oxidation state: in a salt it's usually smaller, and in an alloy it also counts how the atoms share the space.", "Our own script averages the atoms' charges, and gives any maximum of the density on a bond between two like atoms of a non-metal or metalloid to those atoms.", "Electrons between the atoms, as in an electride, count as an atom's unless the density has a maximum there.", "The values leave out spin–orbit coupling.", "The remaining notes are on the crystal's structure and ground state.", "A non-collinear magnetic order, of which none was calculated, may be lower.", "r²SCAN+U can choose the wrong magnetic order, or give one to a crystal that really has none."], "caution": "The crystal's structure or ground state is in some doubt; see the notes after the results.", "values": {"mean_charges_e": {"Ba": 1.6, "Bi": 2.37, "Fe": 1.94, "O": -1.27}, "mean_basin_volumes_Å3": {"Ba": 22.7, "Bi": 13.0, "Fe": 7.5, "O": 13.6}}, "structure": {"cell": {"a": 5.947, "c": 7.312}, "sites": [["Ba", "1a", 0, 0, 0], ["Ba", "2d", "1/3", "2/3", 0.3386], ["Bi", "2d", "1/3", "2/3", 0.8208], ["Fe", "1b", 0, 0, 0.5], ["O", "3e", 0.5, 0, 0], ["O", "6i", 0.1606, 0.8394, 0.6595]], "relaxed_in": "r²SCAN+U (U = 2.5 eV on Fe)", "starting_structure": "a calculated one from the Alexandria database"}, "ground_state": {"method": "r²SCAN+U", "program": "our DFT code", "energy_above_hull_meV_per_atom": 12, "magnetic_order": "antiferromagnetic"}, "notes_on_the_results": {"notes": ["The remaining notes are on the crystal's structure and ground state.", "In its magnetic order, a distortion shifts atoms by up to 0.01 Å, which is averaged out in the structure that is given.", "The crystal comes out as a metal with its U, which suits insulators: a U favours moments, and an order of charges or orbitals that would open a gap can be missed."]}, "run_times": {"this_property": ["Our DFT code, r²SCAN+U single point with Bader charges (30 atoms, 210 k-points, spin-polarised): 1.8 min on 16 vCPUs (AMD EPYC)."]}}